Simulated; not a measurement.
{"formula": "BaCaMgSb2", "space_group": "Cmc2_1", "property": "relaxed structure and formation energy", "method": {"name": "r²SCAN+rVV10", "program": "dft", "known_error": "On compounds with a large volume per atom in our tests, it missed measured formation enthalpies by 0.06 eV per atom and volumes by 1.7% on average. Its competing phases and elements may have used one too. Put on one zero, their energies agreed within 0.13 meV per atom in nine of ten, but about one magnetic run in fifty ended in another state."}, "notes": ["A learned potential took the relaxation's first steps, and DFT finished it. No distortion of lower symmetry was looked for, except any that an order of spins or orbitals brings, so the crystal may be unstable against one.", "The values with spin–orbit coupling rest on a further run, with no atom moved. All the others leave it out.", "The hull is built from a list of measured and predicted phases of these elements, in the same method. Most of those were relaxed by a learned potential and then loosely by DFT, which in a few left the potential's cell as it was.", "A label such as Sb1 counts that element's sites, in the structure's order.", "The formation energy is relative to bcc Ba, fcc Ca, hcp Mg and rhombohedral Sb.", "Our list of phases has no other structure of this formula, so none was compared.", "Without spin–orbit coupling, a narrow gap in r²SCAN+rVV10 of a compound of Sb, Te, Hg or Tl can be too wide as well as too narrow."], "caution": "Some of these results are doubtful; see the notes after them.", "values": {"formation_energy_eV_per_atom": -1.165, "energy_above_hull_meV_per_atom": 0, "cohesive_energy_eV_per_atom": 3.53, "band_gap_eV": 0.58, "gap_is_direct": false, "least_direct_gap_eV": 0.85, "density_g_per_cm3": 4.47, "volume_Å3_per_atom": 33.05, "magnetic_order": "none", "formation_energy_with_spin_orbit_eV_per_atom": -1.166, "band_gap_with_spin_orbit_eV": 0.48, "least_direct_gap_with_spin_orbit_eV": 0.77, "dimensions_of_bonding": 3, "is_polar": true, "nearest_neighbours_Å": {"Mg–Sb": 2.83, "Ca–Sb": 3.18, "Ba–Sb": 3.52}, "neighbours": {"Ba": "6 Sb at 3.52 to 3.88 Å, 1 Ca at 3.94 Å and 1 Mg at 4.01 Å", "Ca": "5 Sb (1 at 3.18, 2 at 3.22 and 2 at 3.25 Å), 4 Mg (2 at 3.44 and 2 at 3.67 Å), 2 Ca at 3.78 Å and 1 Ba at 3.94 Å", "Mg": "4 Sb (2 at 2.83 and 2 at 2.94 Å), 4 Ca (2 at 3.44 and 2 at 3.67 Å) and 1 Ba at 4.01 Å", "Sb1": "2 Mg at 2.83 Å (115° apart), 1 Ca at 3.18 Å and 4 Ba (2 at 3.52, 1 at 3.63 and 1 at 3.88 Å)", "Sb2": "2 Mg at 2.94 Å, 4 Ca (2 at 3.22 and 2 at 3.25 Å) and 2 Ba at 3.55 Å"}, "lowest_mixture_of_other_formulas": [{"formula": "BaCa2Sb2", "space_group": "P-3m1", "share_of_atoms": 0.5, "formation_energy_eV_per_atom": -1.281, "structure_is_by_analogy": true}, {"formula": "BaMg2Sb2", "space_group": "P-3m1", "share_of_atoms": 0.5, "formation_energy_eV_per_atom": -0.958, "structure_is_from": "the Materials Project"}], "energy_above_that_mixture_meV_per_atom": -46}, "structure": {"cell": {"a": 4.768, "b": 18.712, "c": 7.408}, "sites": [["Ba", "4a", 0, 0.1978, 0], ["Ca", "4a", 0, 0.0208, 0.2875], ["Mg", "4a", 0, 0.4068, 0.117], ["Sb", "4a", 0, 0.1643, 0.5167], ["Sb", "4a", 0, 0.4425, 0.5036]], "relaxed_in": "r²SCAN+rVV10", "before_relaxation": {"source": "a guess, made by putting other elements into another crystal's structure, and relaxing or resizing it with learned potentials", "space_group": "Cmc2_1", "cell": {"a": 4.784, "b": 18.838, "c": 7.425}, "sites": [["Ba", "4a", 0, 0.1974, 0], ["Ca", "4a", 0, 0.0206, 0.2879], ["Mg", "4a", 0, 0.4069, 0.1149], ["Sb", "4a", 0, 0.1641, 0.5171], ["Sb", "4a", 0, 0.4425, 0.5025]]}}, "notes_on_the_results": {"notes": ["With a gap as narrow as this crystal's, r²SCAN+rVV10 can put the wrong valley lowest, as it does in Ge.", "The relaxed crystal is itself among the listed phases, one built by analogy with a form of BaSrMgSb₂.", "No moments survive from a start with parallel spins.", "The band gap is indirect, from Γ to the zone-boundary point k = (0, 1, 0). The least direct gap lies at a point near k = (0, 0.52, 0). Here k is in the reciprocal axes of the conventional cell."]}, "run_times": {"relaxation_and_ground_state": ["The learned potential PET-MAD, first guess at the structure, which DFT may not use (10 atoms): 12 s on 4 vCPUs (AMD EPYC).", "r²SCAN+rVV10 single point, 3 runs (10 atoms): from 15 s (48 k-points) to 29 s (36 k-points, spin-polarised) on 4 vCPUs (AMD EPYC), summing to 63 s.", "r²SCAN+rVV10 relaxation (10 atoms, 60 k-points, 5 steps): 21 s on 16 vCPUs (Intel Xeon).", "r²SCAN+rVV10 single point with band energies (10 atoms, 80 k-points, bands at 102 k-points): 21 s on 16 vCPUs (AMD EPYC).", "r²SCAN+rVV10 single point with band energies, 2 runs (10 atoms, 80 k-points): 16 s (bands at 7 k-points) and 25 s (bands at 18 k-points) on 4 vCPUs (AMD EPYC).", "r²SCAN+rVV10+SOC single point with band energies (10 atoms, 48 k-points, bands at 13 k-points): 24 s on 16 vCPUs (AMD EPYC).", "Together these used 25 vCPU-minutes."]}}